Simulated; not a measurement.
{"title": "Selective deposition: Hf(NMe₂)₄ [tetrakis(dimethylamido)hafnium] on a layer of the inhibitor PhPO₃H₂ [phenylphosphonic acid] on bare W(110)", "layer": {"each_molecule_binds_by": "PhPO₃H₂ → PC₆H₆O₃* + ½ H₂", "molecules_in_the_full_cell": 3, "molecules_per_nm2": 2.0, "note": "The layer is taken as given here, whether or not it would form and last at a process's temperature."}, "notation": "A star marks what is bound to the surface, and an inhibitor's group is written as its formula in square brackets.", "series": [{"series": "Selective deposition: Hf(NMe₂)₄ [tetrakis(dimethylamido)hafnium] on a layer of PhPO₃H₂ [phenylphosphonic acid] on each surface", "what_changes": "the surface"}, {"series": "Selective deposition: each precursor on a layer of PhPO₃H₂ [phenylphosphonic acid] on bare W(110)", "what_changes": "the precursor"}, {"series": "Selective deposition: Hf(NMe₂)₄ [tetrakis(dimethylamido)hafnium] on a layer of each inhibitor on bare W(110)", "what_changes": "the inhibitor"}], "method": {"slab": "The slab was cut from the bulk crystal, with 4 atomic layers. The lowest 2 are held at the bulk's places. Its pattern was then repeated in a wider cell. Learned potentials proposed the layer's packing. For this record DFT relaxed all but the 42 held atoms of the slab's 132 (W₈₄P₃C₁₈H₁₈O₉), in a periodic cell of 12.94 by 12.94 Å at 118° (1.48 nm²) that is 30 Å high. Those atoms and that height are the full layer's.", "dft": "Plane-wave PAW DFT, with a cutoff of 540 eV (around which the plane waves fade out), a 2×2 mesh of k-points shifted from Γ by 0.5 and 0.5 of a step, Gaussian smearing of 0.2 eV and a dipole correction. Each gas is one molecule in a box, at the same cutoff. Structures were converged on r²SCAN+rVV10's own forces, to 0.05 eV/Å, or at worst 0.1, unless a doubt says otherwise, by our optimiser, in which a learned potential only chooses the next point. Each energy is then a single point with a search for lower electronic states, magnetic ones included. The values in optB88-vdW and rev-vdW-DF2 are such single points on r²SCAN+rVV10's structures, and not those methods' own minima or saddles.", "search": "The structures were proposed by the potential PET-MAD (PET-MAD-S 1.6, learned from r²SCAN without spin), with D3(BJ) added. For binding, the whole precursor was dropped on the layer from up to 32 starts, and the lowest were briefly annealed with the layer. A reaction's own start counts as bound too, unless the potential's way in to it has a hump that would hinder it. A lower start behind such a hump is noted, or listed as a reaction if it binds by over 1.8 eV. Each search's energies count from the lowest, in DFT, of a few forms of the layer alone, among them any lower one that it had itself made. These reactions were searched, unless a note says otherwise: the sort that is fastest on the clean face and up to two others, at the roomiest places that the layer leaves, and the likeliest of a few sorts of attack on the inhibitor. For each, the precursor was lowered into the layer from up to 32 starts, held with its bonds half made, and annealed. The lowest structures were climbed to saddles, or scanned along those bonds. Where the top was low, the precursor was also drawn back out by stages, to look for a higher point on its way in. DFT then converged the best path's top and its products, but didn't follow the path between them. A saddle has a negative curvature in DFT along the reacting bonds, and may have soft unstable motions besides. Where none was reached, the top is a structure that springs held, without the springs' energy, which can lie above or below the true saddle. Where the way in has a top too, the values are for the one whose free energy at 500 K is estimated to be higher, and each rate takes whichever is higher by its own method and temperature. A second learned potential also annealed some of the best structures, and its structure is used where DFT found that clearly lower. A lower pose or path, or another reaction altogether, may exist.", "warnings": "The optimiser's points go through the program's interface for dynamics, which can warn of a trajectory's energy whenever the search jumps to an unrelated structure. A real change of electronic state at a given structure shows against its single point, and is then listed as a doubt.", "states": "All of these are r²SCAN+rVV10's, unless a key names another method. An atom's number is its place in the cell, and a bonded neighbour is any atom within about 1.3 times the sum of the covalent radii, which at a saddle can be a mere contact. Energies count from the surface before the step, with any arriving gas far away. Atoms' moments are Hirshfeld's. The dipole is the whole cell's, and is positive where its positive end is on top. The room above a site is the mean distance to the inhibitors' nearest heavy atom from points 1.5, 3 and 4.5 Å above it, each counted up to 6 Å. Positions are those of the precursor and the atoms that hold it, with the vacuum along +z.", "rates": "Rates are by transition-state theory, from each named method's energies on r²SCAN+rVV10's structures, with a value for each temperature. The spread is the range of the methods' logarithms. rev-vdW-DF2 and optB88-vdW are close kin, so their agreement shows little. Gases are ideal, with their translation, rigid rotation, symmetry number and spin. Estimated vibrations come from a rule of ours, which turns a gas's rigid motions into soft vibrations and is fitted to calculated ones, so their prefactors are only typical ones. On 919 calculated states, most of them outside that fit, it misses the free energy's thermal part by 12% on average (about 13-fold in a rate at 280 °C), and by far more with bulky ligands, so it's shifted to match a like calculated state where there is one. For a bulky precursor that is bonded or reacting on an insulator's layer, that shift instead comes from fits of ours to how tightly its structure is held, made on about 4,000 calculated states. With each face left out in turn, they miss those states' thermal part by 5% on average (about threefold in a rate at 250 °C). They're less sure in the most crowded states, and at a top that is no saddle. On a conductor's layer the same fits are used, and are less sure, since they were made on insulators. They're corrected there by half of their mean miss on the clean face, for that precursor or else for others. Every site is taken to cover 0.2 nm², to match the calculated one, to ignore its neighbours and to trap each molecule that strikes it while it's empty. Desorption follows from that by detailed balance. “At once” marks a constant over kT/h, about 10¹³ s⁻¹, where this theory fails and no spread is given. A reaction's rate is how fast an unreacted site is converted for good, if that were its only reaction. A product can fall back until its by-product leaves, or until a further step uses it up, which is assumed to take a second. Only the time that a site spends unreacted is counted, so a rate can exceed that step's. A reaction with no barrier, whose product lies below the bound molecule, is taken straight from the gas, with no wait as that molecule, so its rate is an upper limit. An H atom that splits off an arriving molecule on a metal is assumed not to return. The rate includes the wait for a molecule, so it can't exceed the collisions, and methods that all reach that limit may still differ on the barrier. Tunnelling, other conformers and a weakly bound molecule's free gliding are left out, so the spread isn't the whole error. These are single steps on an ideal face, and not rates of growth."}, "known_errors": ["A second check judged r²SCAN+rVV10's mean errors by pass marks that we fixed beforehand. Its measurements are mostly of small molecules, and its desorptions mostly of weakly bound ones, near 200 K. The 55 free-energy barriers to desorption from metals were 22% off, mostly too high, which passes, but is no better than guessing one value for all (rev-vdW-DF2 was 30% off, mostly too low, and misses). Without Au and Ag r²SCAN+rVV10's error is 32%, which would miss. The 31 on bare oxides and graphite were 18% off, which passes (rev-vdW-DF2 was 29% off, and misses). The 20 prefactors of desorption were 1.5 decades off, mostly too high, which only just passes, but is no better than guessing one value for all. The 16 free-energy barriers to a first reaction on metals were 26% off, mostly too low, which misses (rev-vdW-DF2 was 26% off, mostly too low, and misses). The 14 free-energy barriers to a layer's decomposition on metals were 51% off, mostly too high, which misses, and is no better than guessing one value for all (rev-vdW-DF2 was 50% off, and misses). The worst was four times too high, in a perfect layer that left its fragments no free site, and 3 more layers gave no value. The 10 chances that a precursor reacts at a collision were 4.2 decades off, too high in 8, which misses, and is no better than guessing one value for all (rev-vdW-DF2 was 4.0 decades off, too high in 8, and misses). About half of those references are our estimates from the dose that saturates a face, whereas the calculation is for its best site. The 12 chances that H₂ or CH₄ reacts at a collision with a metal were 1.6 decades off, too high in 12, which passes (rev-vdW-DF2 was 1.0 decades off, too high in 10, and passes). The 43 full layers' densities were 27% off, which misses. On metals the outcome was right for 42 of 43 molecules that react on heating, and 18 of 27 that leave whole, which misses. Another 5 of its slowest cases hadn't ended. No rate was checked for a precursor of Mo, Ru or Hf, on a native oxide, or for any precursor on a layer.", "The layer is one packing in a small periodic cell, on an ideal slab, and a missing molecule repeats in every cell. A real layer has a range of gaps, and boundaries and dirt, and can spread aside to make room. A co-reactant can also change it, as by hydrolysing a silane's remaining ligands. So these numbers don't say whether a real film grows. No barrier in a layer has been checked against a measurement.", "Forty cases on layers were searched again, from another seed and with twice the effort. In r²SCAN+rVV10, 76 bound states moved by 0.06 eV on average (5% of the binding), and three were lower by 0.2 to 0.9 eV. 126 reactions' tops moved by 0.15 eV (13% of their mean distance from the gas's level): 12 were lower by 0.2 to 1.3 eV, and 14 higher by 0.2 to 1.0. Both searches share their potentials and their rules for sites, and can miss the same path.", "Outside the rates, energies are electronic ones, extrapolated to no smearing, with no zero-point, thermal or entropy terms and no spin–orbit coupling. They hold for this slab and coverage, and the slab's size wasn't varied for this case.", "These are calculated steps on ideal slabs, and no forecast of whether or where a film grows, even where the methods agree. A rule that we built on such steps called 22 of 50 published cases of selective deposition rightly (44%), where always saying “no selectivity” gets 25."], "on_the_layer_with_one_molecule_missing": {"the_layer_alone": {"room_above_the_roomiest_site_Å": 4.3, "work_function_eV": 3.76, "dipole_e_Å": 1.05}, "binding": {"value": {"quantity": "adsorption energy of the whole precursor, which is negative where it binds", "eV": {"r²SCAN+rVV10": -2.6, "optB88-vdW": -2.09, "rev-vdW-DF2": -1.98}, "agreement": "The slab's 3 methods with dispersion agree on the sign, and span 0.62 eV, or 24% of r²SCAN+rVV10's value."}, "held_by": "bonding of its N to the face's W, bonding of its Hf to the face's W and bonding of its C to the face's W", "shortest_distances_Å": {"its Hf to the face's W": 3.29, "its N to the face's W": 2.25}, "height_of_its_Hf_above_the_undisturbed_layer's_highest_heavy_atom_Å": -1.2, "bader_charge_of_the_bound_molecule_e": -0.13}, "reactions": [{"sort": "scission of one of its C–H bonds", "equation": "Hf(NMe₂)₄ → C₈H₂₃HfN₄* + H*, by C–H scission", "outcome": "DFT converged a saddle, which in the learned potential leads from the whole precursor to the products. On the way in between the inhibitors, the potential found no hump that lay above both its own top of the reaction and a level 1.1 eV under the gas.", "values": [{"quantity": "energy of the saddle, from the layer and the gas apart", "eV": {"r²SCAN+rVV10": -2.28, "optB88-vdW": -1.74, "rev-vdW-DF2": -1.69}, "agreement": "The slab's 3 methods with dispersion agree on the sign, and span 0.59 eV, or 26% of r²SCAN+rVV10's value."}, {"quantity": "barrier, from the bound precursor to the saddle", "eV": {"r²SCAN+rVV10": 0.32, "optB88-vdW": 0.35, "rev-vdW-DF2": 0.29}, "agreement": "The slab's 3 methods with dispersion span 0.06 eV, or 19% of r²SCAN+rVV10's value."}, {"quantity": "that top less the same reaction's on the clean face, each from its own reactants apart, in its own cell and at its own best site, which needn't be the same one", "eV": {"r²SCAN+rVV10": 1.34, "optB88-vdW": 1.19, "rev-vdW-DF2": 1.35}, "agreement": "The slab's 3 methods with dispersion agree on the sign, and span 0.16 eV, or 12% of r²SCAN+rVV10's value."}, {"quantity": "reaction energy with all the products on the surface, from the layer and the gas apart", "eV": {"r²SCAN+rVV10": -2.95, "optB88-vdW": -2.35, "rev-vdW-DF2": -2.29}, "agreement": "The slab's 3 methods with dispersion agree on the sign, and span 0.66 eV, or 22% of r²SCAN+rVV10's value."}], "states": [{"state": "the reaction's top", "energy_eV": -2.28, "lengths_Å": {"C147–H153": 1.49, "H153–W66": 1.8, "C147–W66": 2.39}, "height_of_its_Hf_above_the_undisturbed_layer's_highest_heavy_atom_Å": -1.3, "bonded_neighbours_Å": {"W66": "H153 1.80, C147 2.39, 10 W at 2.68 to 3.20", "C147": "H151 1.09, H152 1.10, N146 1.45, W66 2.39", "H153": "W66 1.80, W82 2.13"}, "bader_charges_e": {"W66": 0.26, "C147": 0.09, "H153": -0.19}, "work_function_eV": 3.15, "dipole_e_Å": 1.55}, {"state": "the products on the surface", "energy_eV": -2.95, "lengths_Å": {"C147–H153": 2.47, "H153–W66": 1.89, "C147–W66": 2.28}, "height_of_its_Hf_above_the_undisturbed_layer's_highest_heavy_atom_Å": -1.2, "bonded_neighbours_Å": {"W66": "H153 1.89, C147 2.28, 10 W at 2.66 to 3.25", "C147": "H152 1.10, H151 1.10, N146 1.48, W66 2.28, W78 2.58, Hf117 2.84", "H153": "W66 1.89, W82 1.92, W65 1.94"}, "bader_charges_e": {"W66": 0.36, "C147": -0.08, "H153": -0.47}, "work_function_eV": 3.19, "dipole_e_Å": 1.52}]}, {"sort": "the reaction of a pose as DFT relaxed it", "equation": "Hf(NMe₂)₄ → its products* (H–N formed)", "outcome": "A pose that the learned potential had reached from the gas, with springs keeping the precursor whole, reacted as DFT relaxed it. No barrier before that pose was searched for.", "doubts": ["Some of these results are doubtful; see the notes after them."], "values": [{"quantity": "reaction energy with all the products on the surface, from the layer and the gas apart", "eV": {"r²SCAN+rVV10": -1.99, "optB88-vdW": -2.04, "rev-vdW-DF2": -1.74}, "agreement": "The slab's 3 methods with dispersion agree on the sign, and span 0.30 eV, or 15% of r²SCAN+rVV10's value."}], "states": [{"state": "the products on the surface", "energy_eV": -1.99, "height_of_its_Hf_above_the_undisturbed_layer's_highest_heavy_atom_Å": 0.8, "other_changes_among_the_surface's_own_bonds": "O87–H95 parted", "bader_charges_e": {"Hf117": 2.39}, "work_function_eV": 2.7, "dipole_e_Å": 1.93}], "notes_on_the_results": {"doubts": ["Its product has a HfC₈H₂₅N₄ with no bond to the face or the layer. Whether that would stay wasn't calculated."]}}], "not_searched": ["No further reaction was searched, since in the learned potential the precursor reacts freely with the face itself."], "rates": {"celsius": [150, 250, 350], "gas_pressure_Pa": 10, "log10_collisions_with_a_site_per_second": [4.1, 4.1, 4.0], "the_whole_molecule": {"vibrations": "estimated", "entropy_of_adsorption_J_per_mol_K_at_250_C_and_1_bar": -333, "desorption": {"log10_prefactor_per_second_at_250_C": 25.3, "arrhenius_activation_energy_eV_at_250_C": {"r²SCAN+rVV10": 2.56, "rev-vdW-DF2": 1.95, "optB88-vdW": 2.05}, "log10_rate_constant_per_second": {"r²SCAN+rVV10": [-5.3, 0.6, 4.5], "rev-vdW-DF2": [2.0, 6.5, 9.5], "optB88-vdW": [0.8, 5.5, 8.7], "spread": [7.3, 5.9, 5.0]}}, "log10_share_of_sites_taken_if_it_did_not_react": {"r²SCAN+rVV10": [0.0, 0.0, -0.6], "rev-vdW-DF2": [0.0, -2.4, -5.5], "optB88-vdW": [0.0, -1.4, -4.6], "spread": [0.0, 2.4, 4.9]}}, "reactions": [{"equation": "Hf(NMe₂)₄ → C₈H₂₃HfN₄* + H*, by C–H scission", "vibrations": "estimated", "over_its_transition_state_from_the_bound_molecule": {"log10_prefactor_per_second_at_250_C": 13.3, "arrhenius_activation_energy_eV_at_250_C": {"r²SCAN+rVV10": 0.27, "rev-vdW-DF2": 0.24, "optB88-vdW": 0.31}, "log10_rate_constant_per_second": {"r²SCAN+rVV10": [10.0, 10.6, 11.1], "rev-vdW-DF2": [10.4, 10.9, 11.3], "optB88-vdW": [9.6, 10.3, 10.8], "spread": [0.8, 0.6, 0.5]}}, "log10_reverse_rate_constant_per_second": {"r²SCAN+rVV10": [4.6, 6.2, 7.3], "rev-vdW-DF2": [5.4, 6.9, 7.8], "optB88-vdW": [5.3, 6.7, 7.7], "spread": [0.8, 0.7, 0.5]}, "log10_chance_that_a_colliding_molecule_reacts_before_it_leaves": {"r²SCAN+rVV10": [0.0, 0.0, 0.0], "rev-vdW-DF2": [0.0, 0.0, 0.0], "optB88-vdW": [0.0, 0.0, 0.0], "spread": [0.0, 0.0, 0.0]}, "log10_rate_per_site_per_second_if_it_were_the_only_reaction": {"r²SCAN+rVV10": [4.1, 4.1, 4.0], "rev-vdW-DF2": [4.1, 4.1, 4.0], "optB88-vdW": [4.1, 4.1, 4.0], "spread": [0.0, 0.0, 0.0]}}, {"equation": "Hf(NMe₂)₄ → its products* (H–N formed)", "note": "No barrier was found on the path to its product.", "vibrations": "estimated", "log10_rate_per_site_per_second_if_it_were_the_only_reaction": {"r²SCAN+rVV10": [-4.1, -2.6, -2.2], "rev-vdW-DF2": [0.4, -1.5, -4.1], "optB88-vdW": [2.7, 1.4, -1.6], "spread": [6.8, 4.0, 2.5]}}]}}, "run_times": ["annealing of the layer with the learned potential PET-MAD and D3(BJ), 2 runs (116 to 132 atoms): 256 to 411 s each on 16 vCPUs (AMD EPYC, Intel Xeon).", "search for the precursor's poses on the layer with the learned potential PET-MAD and D3(BJ), 2 runs (153 to 169 atoms): 724 to 1,369 s each on 16 vCPUs (AMD EPYC).", "search for the precursor's reaction in the layer with the learned potential PET-MAD and D3(BJ), 4 runs (153 to 169 atoms): 3,045 to 4,511 s each on 16 vCPUs (AMD EPYC, Intel Xeon).", "r²SCAN+rVV10 relaxation of a molecule in the DFT code, with the learned potential PET-MAD choosing the steps (37 atoms): 101 s on 16 vCPUs (AMD EPYC).", "r²SCAN+rVV10 single point of a molecule in the DFT code, with a search for lower electronic states (37 atoms): 54 s on 16 vCPUs (AMD EPYC).", "r²SCAN+rVV10 relaxation, with the learned potential PET-MAD choosing the steps, 13 runs (116 to 169 atoms): 146 to 1,400 s each on 16 vCPUs (AMD EPYC, Intel Xeon).", "anneals by molecular dynamics, and relaxations with a learned potential, and not DFT, 5 runs (153 to 169 atoms): 106 to 204 s each on one shared H100.", "r²SCAN+rVV10 single point, with a search for lower electronic states, 14 runs (116 to 169 atoms): 1,217 to 4,833 s each on 16 vCPUs (AMD EPYC, Intel Xeon).", "r²SCAN+rVV10 search for a saddle in the DFT code, with the learned potential PET-MAD choosing the steps, 4 runs (153 to 169 atoms): 672 to 7,102 s each on 16 vCPUs (Intel Xeon).", "r²SCAN+rVV10 relaxation, with the learned potential PET-MAD choosing the steps (169 atoms): 2,060 s on 32 vCPUs (Intel Xeon).", "r²SCAN+rVV10 single point, with a search for lower electronic states (169 atoms): 670 s on 32 vCPUs (AMD EPYC).", "r²SCAN+rVV10 relaxation of a molecule in the DFT code, with the learned potential PET-MAD choosing the steps (10 atoms): 20 s on 8 vCPUs (AMD EPYC).", "r²SCAN+rVV10 single point of a molecule in the DFT code, with a search for lower electronic states (10 atoms): 21 s on 8 vCPUs (AMD EPYC).", "rev-vdW-DF2 single point, with a search for lower electronic states, 13 runs (116 to 169 atoms): 569 to 2,421 s each on 16 vCPUs (AMD EPYC, Intel Xeon).", "optB88-vdW single point, with a search for lower electronic states, 13 runs (116 to 169 atoms): 734 to 2,632 s each on 16 vCPUs (AMD EPYC, Intel Xeon).", "rev-vdW-DF2 single point of a molecule in the DFT code, with a search for lower electronic states (37 atoms): 31 s on 16 vCPUs (AMD EPYC).", "optB88-vdW single point of a molecule in the DFT code, with a search for lower electronic states (37 atoms): 23 s on 16 vCPUs (AMD EPYC).", "rev-vdW-DF2 single point, with a search for lower electronic states (169 atoms): 713 s on 32 vCPUs (AMD EPYC).", "optB88-vdW single point, with a search for lower electronic states (169 atoms): 2,956 s on 32 vCPUs (Intel Xeon).", "rev-vdW-DF2 single point of a molecule in the DFT code, with a search for lower electronic states (10 atoms): 14 s on 8 vCPUs (AMD EPYC).", "optB88-vdW single point of a molecule in the DFT code, with a search for lower electronic states (10 atoms): 15 s on 8 vCPUs (AMD EPYC)."]}